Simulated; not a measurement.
{"material": "amorphous SiO₂/largely crystalline HfO₂ with an oxide layer of 75% Sc and 25% Gd", "family": "dipole layers between amorphous silica and largely crystalline hafnia", "design": {"dopant": "Sc", "codopant": "Gd", "share": 25}, "added_cations_1e14_per_cm2": {"Gd": 1.81, "Sc": 5.44}, "method": "Learned potentials made this structure. NEP89 quenched the two films, and PET-MAD relaxed them, and then, with every mass set to 25 u, melted the middle of the stack at 5000 K, held it at 3200 K for 4.5 ps, cooled it to 1400 K in 9 ps and then to 100 K, and relaxed it. r²SCAN in VASP at 420 eV (PAW, Γ point, dipole correction) then relaxed it for up to 12 steps, towards 0.12 eV/Å. Atoms tagged 0 stayed where the potentials put them, and those tagged 2 moved as one body. A threshold shift is the vacuum step of a blank, which is the same stack with a layer of HfO₂, less this stack's. The learned potential is poor for open 4f shells, so it melted Y in place of Gd, and only the DFT relaxation tells the two apart. There Gd is trivalent, with its 4f electrons held in the core, so their levels are left out of the gap. Our DFT code has no PAW file of Eu, Gd or Yb with 4f in the core, so VASP calculated these cells. The undoped ones are our DFT code's.", "check_against_measurements": "This method missed its check: for six elements, differences between mean shifts were 0.32 V off, where 0.25 was allowed and predicting no change gives 0.44. That supports a large change's direction, and not its size. The other quantities are unchecked. Measured with Gd alone, in other stacks: about −0.35 V from a cap of unknown dose, though +0.11 V without the gate's silicon overlayer (Caraveo-Frescas et al., Applied Physics Letters, 2012). Measured with Sc alone, in other stacks: −0.05 V for a whole film of its oxide, with fixed charge taken out (Adachi et al., ECS Transactions 11(4), 157, 2007).", "limits": "There is no silicon channel, gate metal or fixed charge, and the layer was put at the interface by hand. The potentials have no explicit long-range electrostatics. PET-MAD's energies favour large dipoles more than r²SCAN's do, so it probably exaggerates differences between layers. The slab's free faces can set its gap. The melt's height is fixed by an assumed volume for each oxide, which the added thickness mostly repeats.", "note": "This is one small glass. Its step scatters from glass to glass by 0.6 to 1.2 V, depending on the layer, so only the mean of many is a prediction. A state's shares are of its weight inside VASP's PAW spheres, and another division would give other shares.", "zero_of_the_shifts": "The blank only adds HfO₂ to HfO₂, which should shift nothing, yet its vacuum step lies 0.26 ± 0.05 V from that of the stack with no layer, for an unknown cause. So the zero of these shifts is unsure by about that much, and those from the blank were mostly more negative than the measured ones.", "threshold_shift_of_all_cells_V": {"mean": -0.302, "standard_error": 0.073, "cells": 128, "mean_from_the_stack_with_no_layer": -0.037}, "r2SCAN": {"vacuum_step_hafnia_less_silica_eV": -0.175, "slab_gap_eV": 3.628, "highest_filled_state_shares": {"Si": 0.0, "O": 0.93, "Hf": 0.07, "Sc": 0.0, "Gd": 0.0}, "lowest_empty_state_shares": {"Si": 0.02, "O": 0.1, "Hf": 0.06, "Sc": 0.81, "Gd": 0.01}, "threshold_shift_V": -1.218, "largest_force_left_eV_per_angstrom": 0.243, "dopants": {"Gd": {"effective_coordination_number": 5.19, "oxygen_bond_angstrom": 2.285, "share_of_its_oxygens_on_Si": 0.18, "share_of_its_oxygens_on_Hf": 0.73}, "Sc": {"effective_coordination_number": 4.62, "oxygen_bond_angstrom": 2.055, "share_of_its_oxygens_on_Si": 0.46, "share_of_its_oxygens_on_Hf": 0.58}}, "Si_O_Si_bridges": 42, "oxygens_on_one_Si": 12, "O_O_bonds": 0}, "structure_from_the_learned_potentials": {"cell_angstrom": [10.5, 10.5, 29.0], "elements": "Si O O O O O O O O O Si Si O Si O O O O O Si O O Si Si Si O O Si O O O O O Si Si Si Si O O O Si O Si O O Si O Si O O O O O O O Si Si O O Si O Si Si O O Si O O O O O Si Hf Hf O Hf Hf O O O Hf O Hf O O O O O O O O O O O Hf Hf O O O O O O O O O O O Hf O O O Hf O Hf Hf O Hf O O Hf O Hf Hf O O Hf O O Hf O O Hf Hf O Hf O O O Hf O Hf O O Hf Sc O O O Gd O O O O O Sc Sc Sc Sc Gd Sc O O O O", "tags": "01001000000011111010000110011010001111010101011010101011001001100001111011121212221222222221112211222112122112121211121212221112211121211112122111111111111111111111", "positions_angstrom": [[1.001, 0.464, 6.352], [0.711, 9.035, 10.074], [0.733, 9.462, 5.726], [10.414, 1.648, 6.011], [4.327, 4.838, 11.952], [9.079, 9.995, 8.69], [3.467, 5.588, 7.565], [7.79, 6.24, 5.364], [2.524, 7.428, 5.739], [0.857, 7.606, 7.677], [3.625, 1.691, 6.816], [9.263, 5.832, 5.947], [8.237, 0.437, 15.083], [4.298, 8.141, 10.526], [7.32, 3.885, 12.099], [9.485, 2.123, 12.379], [7.152, 6.559, 11.84], [1.061, 4.887, 7.914], [2.797, 7.561, 10.641], [0.24, 6.236, 8.307], [2.949, 3.075, 7.303], [9.174, 3.035, 8.044], [0.988, 7.881, 6.075], [7.976, 5.229, 11.372], [2.906, 4.172, 11.42], [4.939, 6.402, 5.416], [7.831, 2.153, 5.986], [10.476, 0.823, 12.017], [0.375, 6.47, 9.893], [4.55, 7.909, 7.496], [4.996, 1.761, 10.359], [6.599, 3.22, 8.044], [0.977, 0.293, 7.958], [2.572, 4.368, 8.177], [8.391, 1.777, 16.076], [0.107, 10.315, 9.252], [0.394, 5.686, 12.711], [7.356, 8.97, 10.553], [10.41, 6.859, 5.355], [5.084, 8.063, 11.987], [3.802, 6.824, 6.531], [7.951, 2.284, 10.214], [9.294, 2.764, 6.42], [7.974, 4.846, 9.796], [5.089, 1.95, 6.148], [6.759, 8.188, 11.833], [2.819, 4.19, 9.782], [7.906, 3.385, 9.021], [1.327, 0.86, 12.87], [3.947, 0.714, 8.049], [6.842, 1.474, 12.514], [9.305, 6.053, 7.571], [0.15, 0.965, 10.387], [6.349, 5.993, 7.526], [1.572, 4.82, 12.043], [8.005, 2.356, 11.829], [7.565, 9.588, 9.02], [6.233, 4.165, 5.589], [0.748, 7.248, 12.271], [6.339, 5.727, 5.92], [6.504, 0.295, 8.794], [4.952, 0.546, 9.323], [1.156, 7.643, 10.732], [2.498, 0.951, 5.904], [7.126, 8.416, 8.001], [6.422, 2.822, 6.457], [9.533, 4.225, 5.695], [9.415, 5.373, 12.055], [5.354, 7.17, 9.735], [3.115, 2.674, 12.032], [4.391, 9.662, 10.032], [5.906, 7.376, 8.231], [1.477, 3.237, 19.605], [5.375, 3.763, 15.803], [4.654, 10.193, 17.416], [8.783, 7.086, 23.217], [5.279, 10.471, 19.354], [1.779, 8.341, 21.632], [7.723, 6.941, 19.16], [1.782, 0.366, 21.827], [3.532, 9.753, 22.116], [5.282, 8.341, 21.634], [3.085, 6.413, 16.623], [0.035, 5.937, 23.64], [3.532, 3.13, 23.587], [8.782, 5.614, 21.831], [0.032, 8.376, 23.589], [5.28, 3.09, 21.631], [7.028, 3.129, 23.587], [7.031, 8.379, 23.592], [3.533, 0.69, 23.641], [4.568, 10.307, 14.287], [3.371, 4.178, 19.867], [6.624, 5.154, 14.675], [3.532, 4.501, 22.116], [0.032, 9.751, 22.119], [9.278, 7.622, 14.809], [2.52, 0.512, 15.658], [0.033, 3.128, 23.585], [7.031, 0.689, 23.645], [1.782, 3.091, 21.631], [6.977, 4.159, 19.95], [0.216, 7.402, 18.964], [3.533, 5.939, 23.643], [3.139, 7.212, 18.419], [8.781, 8.341, 21.634], [5.284, 0.365, 21.827], [8.855, 8.462, 19.483], [1.966, 3.054, 14.812], [5.281, 5.615, 21.828], [9.686, 9.982, 12.389], [7.032, 9.752, 22.121], [10.345, 1.784, 19.799], [1.784, 7.086, 23.214], [5.069, 3.283, 19.203], [0.034, 9.705, 20.023], [7.673, 5.266, 18.242], [8.781, 0.365, 21.832], [7.118, 9.66, 19.914], [5.283, 1.836, 23.214], [8.839, 5.832, 16.662], [8.782, 1.837, 23.216], [5.281, 7.086, 23.217], [7.03, 5.94, 23.641], [5.865, 4.685, 17.606], [0.044, 0.405, 18.331], [0.195, 4.504, 20.045], [0.033, 0.689, 23.641], [1.783, 1.838, 23.214], [3.96, 5.071, 15.251], [1.827, 9.997, 18.099], [1.939, 8.412, 19.455], [7.03, 4.502, 22.116], [4.262, 2.849, 17.217], [0.033, 4.502, 22.115], [4.566, 7.574, 15.456], [2.065, 8.014, 15.963], [1.277, 2.298, 17.717], [8.397, 2.492, 19.583], [1.785, 5.616, 21.824], [2.802, 1.608, 13.947], [3.528, 8.38, 23.586], [8.781, 3.09, 21.632], [3.712, 9.358, 15.832], [8.606, 5.741, 14.775], [8.807, 1.316, 17.588], [3.905, 1.56, 19.377], [3.635, 9.516, 20.054], [10.493, 7.393, 16.749], [9.436, 9.259, 17.674], [6.49, 1.715, 19.246], [4.857, 2.466, 14.089], [6.809, 2.234, 15.897], [0.124, 5.307, 14.256], [8.874, 9.345, 14.012], [0.619, 3.798, 15.925], [6.23, 0.856, 14.341], [5.163, 2.818, 12.0], [5.028, 6.276, 13.751], [3.037, 1.276, 17.51], [1.361, 5.458, 16.812], [9.353, 2.93, 15.505], [8.905, 3.754, 18.257], [7.127, 8.823, 13.246]]}, "structure_after_r2SCAN": {"cell_angstrom": [10.5, 10.5, 29.0], "elements": "Si O O O O O O O O O Si Si O Si O O O O O Si O O Si Si Si O O Si O O O O O Si Si Si Si O O O Si O Si O O Si O Si O O O O O O O Si Si O O Si O Si Si O O Si O O O O O Si Hf Hf O Hf Hf O O O Hf O Hf O O O O O O O O O O O Hf Hf O O O O O O O O O O O Hf O O O Hf O Hf Hf O Hf O O Hf O Hf Hf O O Hf O O Hf O O Hf Hf O Hf O O O Hf O Hf O O Hf Sc O O O Gd O O O O O Sc Sc Sc Sc Gd Sc O O O O", "tags": "01001000000011111010000110011010001111010101011010101011001001100001111011121212221222222221112211222112122112121211121212221112211121211112122111111111111111111111", "positions_angstrom": [[1.001, 0.464, 6.352], [0.712, 9.061, 10.062], [0.733, 9.462, 5.726], [10.414, 1.648, 6.011], [4.284, 4.855, 11.912], [9.079, 9.995, 8.69], [3.467, 5.588, 7.565], [7.79, 6.24, 5.364], [2.524, 7.428, 5.739], [0.857, 7.606, 7.677], [3.625, 1.691, 6.816], [9.263, 5.832, 5.947], [8.18, 0.544, 14.952], [4.281, 8.152, 10.494], [7.315, 3.926, 12.083], [9.458, 2.149, 12.359], [7.146, 6.609, 11.815], [1.061, 4.887, 7.914], [2.784, 7.577, 10.617], [0.24, 6.236, 8.307], [2.949, 3.075, 7.303], [9.174, 3.035, 8.044], [0.988, 7.881, 6.075], [7.968, 5.27, 11.357], [2.861, 4.19, 11.395], [4.939, 6.402, 5.416], [7.831, 2.153, 5.986], [10.408, 0.828, 11.976], [0.351, 6.496, 9.887], [4.55, 7.909, 7.496], [4.982, 1.779, 10.327], [6.599, 3.22, 8.044], [0.977, 0.293, 7.958], [2.572, 4.368, 8.177], [8.287, 1.913, 15.901], [0.097, 10.33, 9.246], [0.386, 5.736, 12.701], [7.358, 8.985, 10.544], [10.41, 6.859, 5.355], [5.067, 8.107, 11.945], [3.802, 6.824, 6.531], [7.927, 2.296, 10.212], [9.294, 2.764, 6.42], [7.982, 4.858, 9.783], [5.089, 1.95, 6.148], [6.742, 8.238, 11.83], [2.806, 4.197, 9.762], [7.906, 3.385, 9.021], [1.28, 0.804, 12.78], [3.947, 0.714, 8.049], [6.79, 1.517, 12.487], [9.305, 6.053, 7.571], [0.108, 0.998, 10.353], [6.349, 5.993, 7.526], [1.533, 4.865, 11.988], [7.971, 2.382, 11.827], [7.565, 9.588, 9.02], [6.233, 4.165, 5.589], [0.744, 7.294, 12.259], [6.339, 5.727, 5.92], [6.504, 0.295, 8.794], [4.954, 0.552, 9.316], [1.146, 7.669, 10.718], [2.498, 0.951, 5.904], [7.126, 8.416, 8.001], [6.422, 2.822, 6.457], [9.533, 4.225, 5.695], [9.398, 5.417, 12.062], [5.342, 7.167, 9.724], [3.056, 2.682, 11.969], [4.383, 9.667, 10.002], [5.906, 7.376, 8.231], [1.32, 3.391, 19.362], [5.242, 3.794, 15.641], [4.545, 10.301, 17.234], [8.633, 7.236, 22.96], [5.151, 10.598, 19.168], [1.63, 8.49, 21.376], [7.594, 7.092, 18.889], [1.633, 0.516, 21.57], [3.382, 9.902, 21.859], [5.132, 8.49, 21.378], [3.045, 6.432, 16.51], [-0.115, 6.086, 23.384], [3.382, 3.28, 23.331], [8.632, 5.764, 21.574], [-0.118, 8.526, 23.332], [5.131, 3.24, 21.374], [6.878, 3.278, 23.33], [6.882, 8.529, 23.335], [3.384, 0.839, 23.384], [4.412, 10.313, 14.164], [3.225, 4.298, 19.621], [6.538, 5.128, 14.566], [3.383, 4.651, 21.859], [-0.118, 9.901, 21.862], [9.146, 7.545, 14.598], [2.374, 0.506, 15.515], [-0.117, 3.278, 23.329], [6.881, 0.839, 23.389], [1.633, 3.241, 21.374], [6.819, 4.296, 19.727], [0.077, 7.53, 18.805], [3.383, 6.089, 23.387], [3.008, 7.348, 18.239], [8.632, 8.491, 21.378], [5.134, 0.515, 21.57], [8.709, 8.602, 19.242], [1.92, 3.022, 14.678], [5.131, 5.765, 21.571], [9.575, 10.003, 12.32], [6.882, 9.901, 21.864], [10.223, 1.931, 19.554], [1.634, 7.236, 22.958], [4.927, 3.387, 19.025], [-0.124, 9.856, 19.783], [7.465, 5.383, 18.05], [8.631, 0.514, 21.575], [6.996, 9.804, 19.676], [5.133, 1.986, 22.958], [8.73, 5.886, 16.533], [8.632, 1.987, 22.959], [5.132, 7.236, 22.96], [6.881, 6.09, 23.384], [5.659, 4.817, 17.407], [-0.073, 0.508, 18.113], [0.033, 4.642, 19.796], [-0.117, 0.839, 23.385], [1.634, 1.988, 22.958], [3.851, 5.123, 15.075], [1.684, 10.065, 17.864], [1.808, 8.54, 19.256], [6.881, 4.652, 21.859], [4.133, 2.918, 17.038], [-0.117, 4.652, 21.859], [4.541, 7.63, 15.448], [1.998, 7.957, 15.74], [1.141, 2.385, 17.482], [8.269, 2.607, 19.368], [1.635, 5.766, 21.568], [2.757, 1.567, 13.828], [3.378, 8.53, 23.33], [8.632, 3.24, 21.376], [3.57, 9.376, 15.729], [8.551, 5.584, 14.667], [8.714, 1.439, 17.4], [3.78, 1.665, 19.194], [3.476, 9.66, 19.815], [10.412, 7.382, 16.59], [9.332, 9.361, 17.422], [6.357, 1.841, 19.033], [4.771, 2.444, 14.0], [6.694, 2.302, 15.764], [0.16, 5.351, 14.242], [8.834, 9.357, 13.996], [0.595, 3.798, 15.815], [6.136, 0.814, 14.278], [5.122, 2.853, 11.97], [4.991, 6.371, 13.694], [2.915, 1.349, 17.325], [1.357, 5.424, 16.76], [9.187, 3.121, 15.303], [8.697, 3.864, 18.033], [7.039, 8.924, 13.237]]}, "run_times": ["melt and quench of 2 cells with the learned potential PET-MAD, 64 runs (164 atoms): 2,049 to 6,253 s each on 4 vCPUs (AMD EPYC, Intel Xeon).", "r²SCAN relaxation in VASP, 128 runs (164 atoms): 1,185 to 4,456 s each on 16 vCPUs (AMD EPYC, Intel Xeon).", "HSE06 single point in VASP, 4 runs (164 atoms): 1,251 to 1,996 s each on 16 vCPUs (AMD EPYC, Intel Xeon)."]}